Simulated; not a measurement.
{"title": "CH₃(g) + H* → CH₄(g), at a surface N atom on H-covered GaN(000-1)", "sort": "abstraction by a radical", "process": "epitaxy on GaN from the vapour, or its doping, pretreatment or contamination", "equation": "CH₃(g) + H* → CH₄(g)", "surface": "H-covered GaN(000-1): the face that ends in N. Three top atoms in four bear H. The site is a surface N atom. In the equation, * marks a group on the surface.", "molecules": ["the methyl radical"], "series": [{"series": "abstraction by a radical, as the crystal changes (reaction: CH₃(g) + H* → CH₄(g); face: (000-1); cover of the other sites: H)", "what_changes": "the crystal", "here": "GaN, at a surface N atom, with one top atom in four uncovered"}, {"series": "abstraction by a radical, as the reaction changes (crystal: GaN; face: (000-1); cover of the other sites: H; at a surface N atom, with one top atom in four uncovered)", "what_changes": "the reaction", "here": "CH₃(g) + H* → CH₄(g)"}, {"series": "abstraction by a radical, as the face changes (reaction: CH₃(g) + H* → CH₄(g); crystal: GaN; cover of the other sites: H)", "what_changes": "the face", "here": "(000-1), at a surface N atom, with one top atom in four uncovered"}], "method": {"slab": "The slab has 8 atomic layers, and was built at the bulk's r²SCAN+rVV10 lattice constants. Its lowest two layers are held, as is the underside's ending of H on three dangling bonds in four and NH₃ on the fourth. The top's reconstruction and cover were chosen, and weren't tested against others. For this record DFT relaxed all but the 45 held atoms of the slab's 126 (Ga₄₈N₅₁H₂₇), in a periodic cell of 11.01 by 11.01 Å at 120° (1.05 nm²) that is 27.5 Å high.", "dft": "Plane-wave PAW DFT in our DFT code, with a cutoff of 510 eV (around which the plane waves fade out), a 2×2 mesh of k-points shifted from Γ by 0.5 and 0.5 of a step, Gaussian smearing of 0.02 eV and a dipole correction. Each gas is one molecule in a box, at the same cutoff. Structures were converged on r²SCAN+rVV10's own forces, to 0.03 eV/Å unless a doubt says otherwise, by our optimiser, in which a learned potential only chooses the next point. Each energy is then a single point with a search for lower electronic states, magnetic ones included. The values in HSE06-D3(BJ), rev-vdW-DF2 and RPBE are such single points on r²SCAN+rVV10's structures, and not those methods' own minima or saddles. RPBE has no dispersion term, so can put a state that dispersion binds, as it does a large adsorbed molecule, far too high.", "search": "Paths were searched with the potential PET-MAD (PET-MAD-S 1.6, learned from r²SCAN without spin), with D3(BJ) added. From 1 choice of reacting atoms it relaxed 102 poses with the bonds half made, tried to climb from 10 of them to saddles, and drove the bonds from 10 other starts, and found 11 paths, repeats included. 2 of the lowest paths were then tried in DFT. The record gives one that runs downhill from the gas if there is one, and otherwise the lowest, preferring those without side reactions. Each saddle has a negative curvature in DFT, and was followed down on both sides. A lower path, or another reaction altogether, may exist. Any barrier between the gas and the path's start wasn't searched for in DFT.", "zero_point_terms": "They are harmonic, from the vibrations of 9 atoms at and around the reacting bonds, with all the others held. Each is for r²SCAN+rVV10's own states, and needn't suit a method whose value is between others.", "warnings": "The optimiser's points go through the program's interface for dynamics, which can warn of a trajectory's energy whenever the search jumps to an unrelated structure. A real change of electronic state at a given structure shows against its single point, and is then listed as a doubt."}, "known_errors": ["This sort of step missed our check against measurements. Against 3 measured activation energies for an H atom to take hydrogen from silicon or diamond, with zero-point terms added and the lowest of our mechanisms for each, r²SCAN+rVV10 was off by 0.15 eV on average (131% of their mean size), and too low in each. Most of that error is diamond's, as silicon has almost no barrier.", "In 94 random steps of this kind, a second search with two to four times the tries found a path more than 0.1 eV lower, or one with no barrier, in 6, where barriers averaged 1.0 eV. Six slower ones hadn't ended, and neither search can find a mechanism that wasn't among its routes.", "On our structures, mostly of non-metals, VASP's single points repeated 133 of r²SCAN+rVV10's barriers to 0.008 eV on average (1% of their mean size), and 159 reaction energies to 0.012 eV (1%). A finer k-mesh moved such values by under 0.01 eV on average (under 1%), and by 0.17 eV at most.", "Energies are electronic ones, extrapolated to no smearing, with no zero-point, thermal or entropy terms and no spin–orbit coupling. They hold for this slab and coverage, and the slab's size wasn't varied for this case."], "reacting_bonds": {"site_and_mechanism": "the radical bonds to the H atom", "bonds_to_form": ["C127–H125"], "bonds_to_break": ["N5–H125"]}, "outcome": "One saddle was found on the path.", "values": [{"quantity": "barrier", "definition": "The energy of the saddle less that of the path's start.", "eV": {"r²SCAN+rVV10": 0.48, "HSE06-D3(BJ)": 0.54, "rev-vdW-DF2": 0.33, "RPBE": 0.45}, "agreement": "The slab's 3 methods with dispersion span 0.21 eV, or 44% of r²SCAN+rVV10's value.", "zero_point_term_to_add_eV": {"r²SCAN+rVV10": -0.09}}, {"quantity": "saddle's energy from the gas", "definition": "The energy of the saddle less that of the reactants apart. It's negative where the saddle lies below the gas's level.", "eV": {"r²SCAN+rVV10": 0.26, "HSE06-D3(BJ)": 0.29, "rev-vdW-DF2": 0.11, "RPBE": 0.45}, "agreement": "The slab's 3 methods with dispersion agree on the sign, and span 0.18 eV, or 69% of r²SCAN+rVV10's value. RPBE, without dispersion, has the same sign as r²SCAN+rVV10.", "zero_point_term_to_add_eV": {"r²SCAN+rVV10": -0.04}}, {"quantity": "reverse barrier", "definition": "The energy of the saddle less that of the path's end.", "eV": {"r²SCAN+rVV10": 0.41, "HSE06-D3(BJ)": 0.41, "rev-vdW-DF2": 0.36, "RPBE": 0.48}, "agreement": "The slab's 3 methods with dispersion span 0.05 eV, or 12% of r²SCAN+rVV10's value.", "zero_point_term_to_add_eV": {"r²SCAN+rVV10": -0.16}}, {"quantity": "adsorption energy", "definition": "The energy of the path's start less that of the reactants apart. It's negative where the gas binds, before it reacts. Only places near the reacting sites were searched.", "eV": {"r²SCAN+rVV10": -0.21, "HSE06-D3(BJ)": -0.26, "rev-vdW-DF2": -0.21, "RPBE": 0.0}, "agreement": "The slab's 3 methods with dispersion agree on the sign, and span 0.05 eV, or 24% of r²SCAN+rVV10's value.", "zero_point_term_to_add_eV": {"r²SCAN+rVV10": 0.05}}, {"quantity": "reaction energy", "definition": "The energy of the products apart less that of the reactants apart. It's negative where the step releases energy. The surface after was relaxed from this path's end, and may not be in its lowest form.", "eV": {"r²SCAN+rVV10": 0.04, "HSE06-D3(BJ)": 0.1, "rev-vdW-DF2": -0.08, "RPBE": -0.11}, "agreement": "The slab's 3 methods with dispersion disagree on the sign, and span 0.18 eV. RPBE, without dispersion, has the opposite sign to r²SCAN+rVV10.", "zero_point_term_to_add_eV": {"r²SCAN+rVV10": 0.08}}, {"quantity": "reaction energy before anything leaves", "definition": "The energy of the path's end less that of the reactants apart.", "eV": {"r²SCAN+rVV10": -0.15, "HSE06-D3(BJ)": -0.13, "rev-vdW-DF2": -0.24, "RPBE": -0.03}, "agreement": "The slab's 3 methods with dispersion agree on the sign, and span 0.11 eV, or 73% of r²SCAN+rVV10's value.", "zero_point_term_to_add_eV": {"r²SCAN+rVV10": 0.12}}, {"quantity": "desorption energy of what leaves", "definition": "The energy of the products apart less that of the path's end. It includes the surface's relaxation afterwards, and no barrier to it was searched for.", "eV": {"r²SCAN+rVV10": 0.19, "HSE06-D3(BJ)": 0.22, "rev-vdW-DF2": 0.16, "RPBE": -0.08}, "agreement": "The slab's 3 methods with dispersion agree on the sign, and span 0.06 eV, or 32% of r²SCAN+rVV10's value. RPBE, without dispersion, has the opposite sign to r²SCAN+rVV10.", "zero_point_term_to_add_eV": {"r²SCAN+rVV10": -0.04}}], "rate_constants": {"about": "log₁₀ of rates in s⁻¹ over one saddle at one site, by harmonic transition-state theory. Each takes its method's energies, and r²SCAN+rVV10's quantum vibrations of the atoms that the zero-point terms cover, with those under 50 cm⁻¹ raised to that. The spread is that of the methods with dispersion. It isn't the whole error, since tunnelling, other paths, anharmonic motion and the other atoms' entropy are left out. None is given where a barrier is too low for the theory, or from a molecule that the method binds by under 3kT. They haven't been checked against measurements, and aren't rates of growth or etching.", "tables": [{"of": "From the gas over the saddle. It's for a free site and an ideal gas at 1 Torr, and holds while adsorbed molecules mostly desorb again. None is given where they would mostly fill the site.", "rates": [{"celsius": 700, "log10_per_second": {"r²SCAN+rVV10": 2.5, "HSE06-D3(BJ)": 2.4, "rev-vdW-DF2": 3.3, "RPBE": 1.6}, "spread_in_decades": 0.9}, {"celsius": 900, "log10_per_second": {"r²SCAN+rVV10": 2.8, "HSE06-D3(BJ)": 2.7, "rev-vdW-DF2": 3.5, "RPBE": 2.0}, "spread_in_decades": 0.8}, {"celsius": 1100, "log10_per_second": {"r²SCAN+rVV10": 3.1, "HSE06-D3(BJ)": 3.0, "rev-vdW-DF2": 3.6, "RPBE": 2.4}, "spread_in_decades": 0.6}]}]}, "notes": ["In the potential, 10 of the 11 paths that were found reached the product with no saddle."], "states": {"about": "All of these are r²SCAN+rVV10's, unless a key names another method. An atom's number is its place in the cell, and a bonded neighbour is any atom within about 1.3 times the sum of the covalent radii, which at a saddle can be a mere contact. Energies count from the surface before the step, with any arriving gas far away. An imaginary wavenumber is from DFT's curvature along a direction that the optimiser's model gave, so its size is a lower limit. Stiff vibrations are the harmonic ones above 1300 cm⁻¹, of the atoms around the reacting bonds alone. Atoms' moments are Hirshfeld's. A slab's gap and edges are those of the whole thin slab at its k-points, surface states and underside included, so they aren't the material's own. Those points omit Γ, so they can overstate even the slab's gap, and serve only to compare states. Where a molecule has no bound empty level, its LUMO is a state of its box. The dipole is the whole cell's, and is positive where its positive end is on top.", "in_order": [{"state": "the surface before the step", "is": "a minimum", "lengths_Å": {"N5–H125": 1.02}, "stiff_vibrations_per_cm": [3454], "bonded_neighbours_Å": {"N5": "H125 1.02, Ga18 1.94, Ga15 1.96, Ga19 1.96", "H125": "N5 1.02"}, "bader_charges_e": {"N5": -1.47, "H125": 0.35}, "gap_eV": {"r²SCAN+rVV10": 3.11, "HSE06-D3(BJ)": 3.84}, "band_edges_from_the_vacuum_eV": {"r²SCAN+rVV10": {"highest_filled": -4.45, "lowest_empty": -1.34}, "HSE06-D3(BJ)": {"highest_filled": -4.94, "lowest_empty": -1.1}}, "dipole_e_Å": 0.14}, {"state": "the arriving gas", "is": "a molecule of CH₃", "stiff_vibrations_per_cm": [1402, 1403, 3114, 3293, 3294], "bonded_neighbours_Å": {"C127": "H130 1.08, H129 1.08, H128 1.08"}, "bader_charges_e": {"C127": -0.1}, "moments_muB": {"molecule": 1.0, "C127": 0.82}, "homo_lumo_gap_eV": {"r²SCAN+rVV10": 3.84, "HSE06-D3(BJ)": 4.4}}, {"state": "the path's start", "is": "a minimum", "energy_eV": -0.21, "lengths_Å": {"C127–H125": 2.49, "N5–H125": 1.02}, "stiff_vibrations_per_cm": [1400, 1428, 3053, 3234, 3263, 3404], "bonded_neighbours_Å": {"N5": "H125 1.02, Ga18 1.94, Ga19 1.96, Ga15 1.96", "H125": "N5 1.02", "C127": "H129 1.08, H130 1.08, H128 1.09"}, "bader_charges_e": {"N5": -1.48, "H125": 0.35, "C127": -0.15, "sum over the atoms from the gas": -0.01}, "moments_muB": {"cell": 1.0, "C127": 0.78}, "gap_eV": {"r²SCAN+rVV10": 2.23, "HSE06-D3(BJ)": 2.89}, "dipole_e_Å": 0.11}, {"state": "the saddle", "is": "a saddle", "energy_eV": 0.26, "lengths_Å": {"C127–H125": 1.31, "N5–H125": 1.28}, "angles_deg": {"N5–H125–C127": 174}, "imaginary_wavenumber_per_cm": 1482, "stiff_vibrations_per_cm": [1425, 1436, 3054, 3187, 3191], "bonded_neighbours_Å": {"N5": "H125 1.28, Ga18 1.93, Ga19 1.95, Ga15 1.95", "H125": "N5 1.28, C127 1.31", "C127": "H130 1.09, H129 1.09, H128 1.09, H125 1.31"}, "bader_charges_e": {"N5": -1.36, "H125": 0.26, "C127": -0.13}, "moments_muB": {"cell": 1.0, "N5": 0.4, "C127": 0.37}, "gap_eV": {"r²SCAN+rVV10": 1.14, "HSE06-D3(BJ)": 1.99}, "dipole_e_Å": 0.12}, {"state": "the path's end", "is": "a minimum", "energy_eV": -0.15, "lengths_Å": {"C127–H125": 1.09, "N5–H125": 2.97}, "bonded_neighbours_Å": {"N5": "Ga18 1.91, Ga15 1.92, Ga19 1.92", "H125": "C127 1.09", "C127": "H130 1.09, H128 1.09, H125 1.09, H129 1.09"}, "bader_charges_e": {"N5": -1.24, "H125": 0.02, "C127": -0.01}, "moments_muB": {"cell": 1.0, "N5": 0.72}, "gap_eV": {"r²SCAN+rVV10": 0.85, "HSE06-D3(BJ)": 1.78}, "dipole_e_Å": 0.03}, {"state": "the surface after the step", "is": "a minimum", "bonded_neighbours_Å": {"N5": "Ga18 1.91, Ga19 1.92, Ga15 1.93"}, "bader_charges_e": {"N5": -1.24}, "moments_muB": {"cell": 1.0, "N5": 0.73}, "gap_eV": {"r²SCAN+rVV10": 0.77, "HSE06-D3(BJ)": 1.7}, "band_edges_from_the_vacuum_eV": {"r²SCAN+rVV10": {"highest_filled": -4.59, "lowest_empty": -3.81}, "HSE06-D3(BJ)": {"highest_filled": -5.07, "lowest_empty": -3.37}}, "dipole_e_Å": 0.04}, {"state": "the leaving gas", "is": "a molecule of CH₄", "lengths_Å": {"C127–H125": 1.09}, "bonded_neighbours_Å": {"H125": "C127 1.09", "C127": "H128 1.09, H129 1.09, H130 1.09, H125 1.09"}, "bader_charges_e": {"H125": -0.01, "C127": 0.02}, "homo_lumo_gap_eV": {"r²SCAN+rVV10": 9.74, "HSE06-D3(BJ)": 10.18}}]}, "structures": {"about": "Positions in Å of the reacting groups and the atoms that hold them, with the vacuum along +z. The slab is periodic in its plane, so two bonded atoms may be printed a cell apart. The minima and saddles are r²SCAN+rVV10's.", "the path's start": "N5 1.83 3.18 16.63; Ga15 0.96 1.53 16.05; Ga18 3.67 3.18 16.01; Ga19 0.96 4.83 16.06; H125 1.85 3.16 17.65; C127 1.63 1.78 19.72; H128 1.70 1.01 18.95; H129 2.49 2.06 20.30; H130 0.69 2.27 19.92", "the saddle": "N5 1.83 3.17 16.56; Ga15 0.95 1.51 16.05; Ga18 3.67 3.18 16.01; Ga19 0.95 4.84 16.07; H125 1.86 3.12 17.84; C127 1.90 2.94 19.14; H128 1.95 1.85 19.23; H129 2.79 3.46 19.48; H130 0.98 3.38 19.51", "the path's end": "N5 1.82 3.18 16.43; Ga15 0.94 1.50 16.06; Ga18 3.68 3.18 16.00; Ga19 0.94 4.85 16.06; H125 2.48 4.53 18.99; C127 2.76 3.65 19.56; H128 2.41 2.76 19.04; H129 3.85 3.60 19.66; H130 2.32 3.70 20.55"}, "run_times": ["relaxations with the learned potential PET-MAD and D3(BJ) (126 atoms): 21 s on 8 vCPUs (Intel Xeon).", "search for the step's paths with the learned potential PET-MAD and D3(BJ) (130 atoms): 2,459 s on 16 vCPUs (Intel Xeon).", "r²SCAN+rVV10 relaxation in our DFT code, with the learned potential PET-MAD choosing the steps, 3 runs (125 to 130 atoms): 48 to 573 s each on 16 vCPUs (AMD EPYC, Intel Xeon).", "r²SCAN+rVV10 single point in our DFT code, with a search for lower electronic states, 6 runs (125 to 130 atoms): 210 to 573 s each on 16 vCPUs (AMD EPYC, AMD EPYC 9755, Intel Xeon).", "r²SCAN+rVV10 relaxation of a molecule in our DFT code, with the learned potential PET-MAD choosing the steps, 2 runs (4 to 5 atoms): 22 to 38 s each on 8 vCPUs (AMD EPYC, Intel Xeon).", "r²SCAN+rVV10 single point of a molecule in our DFT code, with a search for lower electronic states, 2 runs (4 to 5 atoms): 19 to 24 s each on 8 vCPUs (AMD EPYC, AMD EPYC 9755).", "r²SCAN+rVV10 search for saddles and their ends in our DFT code, with the learned potential PET-MAD choosing the steps (130 atoms): 7,944 s on 16 vCPUs (AMD EPYC).", "rev-vdW-DF2 single point of a molecule in our DFT code, with a search for lower electronic states, 2 runs (4 to 5 atoms): 12 to 18 s each on 8 vCPUs (AMD EPYC, Intel Xeon).", "RPBE single point of a molecule in our DFT code, with a search for lower electronic states, 2 runs (4 to 5 atoms): 8 to 10 s each on 8 vCPUs (AMD EPYC, Intel Xeon).", "HSE06-D3(BJ) single point of a molecule in our DFT code, with a search for lower electronic states, 2 runs (4 to 5 atoms): 12 to 18 s each on 8 vCPUs (AMD EPYC, Intel Xeon).", "rev-vdW-DF2 single point in our DFT code, with a search for lower electronic states (126 atoms): 146 s on 16 vCPUs (AMD EPYC).", "RPBE single point in our DFT code, with a search for lower electronic states (126 atoms): 114 s on 16 vCPUs (AMD EPYC 9755).", "HSE06-D3(BJ) single point in our DFT code, with a search for lower electronic states (126 atoms): 1,635 s on 16 vCPUs (AMD EPYC 9755).", "rev-vdW-DF2 single points on 4 structures in our DFT code, with a search for lower electronic states (130 atoms): 522 s on 16 vCPUs (AMD EPYC).", "RPBE single points on 4 structures in our DFT code, with a search for lower electronic states (130 atoms): 625 s on 16 vCPUs (Intel Xeon).", "HSE06-D3(BJ) single points on 4 structures in our DFT code, with a search for lower electronic states (130 atoms): 108 s on one H100.", "r²SCAN+rVV10 force constants by finite differences in our DFT code, 5 runs (125 to 130 atoms): 944 to 2,853 s each on 16 vCPUs (AMD EPYC, AMD EPYC 9755, Intel Xeon).", "r²SCAN+rVV10 force constants by finite differences in our DFT code, 2 runs (4 to 5 atoms): 78 to 89 s each on 8 vCPUs (AMD EPYC, AMD EPYC 9755)."]}